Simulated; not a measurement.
{"formula": "MnPd3Zn12", "space_group": "P4/mmm", "property": "electric field gradients and quadrupole couplings", "method": {"name": "r²SCAN", "program": "our DFT code", "known_error": "In our tests on 74 crystals, none a known magnet or with a U, 83 quadrupole couplings lay typically 10% from the measured ones, but small ones can be far off, and in four salts with nearly degenerate d orbitals Fe's Mössbauer splittings were mostly 1.6 to 3 times too large."}, "notes": ["The gradients are for atoms at rest. Vzz is the tensor's principal value of largest size. A coupling is the size of eQVzz/h, for the isotope's tabulated quadrupole moment Q (Stone, IAEA, INDC(NDS)-0833, 2021). A site's number counts its element's sites in the structure's order.", "The gradients are those of the magnetic state, whose order, uneven filling of the orbitals or slight distortion can give a site a gradient or an asymmetry that the structure's symmetry forbids. Where it makes a site's atoms differ, the largest is given. An NQR line leaves out the hyperfine field of that order, which would split it.", "The remaining notes are on the crystal's structure and ground state.", "r²SCAN can give a metal moments that are too large, or that the real one lacks, and can choose the wrong order."], "caution": "Some of these results are doubtful; see the notes after them.", "structure": {"cell": {"a": 3.819, "c": 15.213}, "sites": [["Mn", "1a", 0, 0, 0], ["Pd", "1b", 0, 0, 0.5], ["Pd", "2g", 0, 0, 0.2473], ["Zn", "1c", 0.5, 0.5, 0], ["Zn", "1d", 0.5, 0.5, 0.5], ["Zn", "2h", 0.5, 0.5, 0.2521], ["Zn", "4i", 0, 0.5, 0.1241], ["Zn", "4i", 0, 0.5, 0.3748]], "relaxed_in": "r²SCAN", "starting_structure": "a calculated one from the Alexandria database"}, "values": {"sites": {"Mn": {"Vzz_1e21_V_per_m2": 1.68, "asymmetry": 0.0, "Vzz_axis": "along c", "isotope": "55Mn", "quadrupole_coupling_size_MHz": 13.4, "highest_NQR_line_MHz": 4.02}, "Pd1": {"Vzz_1e21_V_per_m2": null}, "Pd2": {"Vzz_1e21_V_per_m2": -0.81, "asymmetry": 0.0, "isotope": "105Pd", "quadrupole_coupling_size_MHz": 13.0, "highest_NQR_line_MHz": 3.9}, "Zn1": {"Vzz_1e21_V_per_m2": 2.88, "asymmetry": 0.0, "isotope": "67Zn", "quadrupole_coupling_size_MHz": 8.5, "highest_NQR_line_MHz": 2.55}, "Zn2": {"Vzz_1e21_V_per_m2": 1.69, "asymmetry": 0.0, "isotope": "67Zn", "quadrupole_coupling_size_MHz": 4.98, "highest_NQR_line_MHz": 1.49}, "Zn3": {"Vzz_1e21_V_per_m2": 2.84, "asymmetry": 0.0, "isotope": "67Zn", "quadrupole_coupling_size_MHz": 8.37, "highest_NQR_line_MHz": 2.51}, "Zn4": {"Vzz_1e21_V_per_m2": 2.45, "asymmetry": 0.0, "isotope": "67Zn", "quadrupole_coupling_size_MHz": 7.23, "highest_NQR_line_MHz": 2.17}, "Zn5": {"Vzz_1e21_V_per_m2": 1.75, "asymmetry": 0.16, "isotope": "67Zn", "quadrupole_coupling_size_MHz": 5.16, "highest_NQR_line_MHz": 1.54}}}, "ground_state": {"method": "r²SCAN", "program": "our DFT code", "energy_above_hull_meV_per_atom": 20, "magnetic_order": "ferromagnetic"}, "notes_on_the_results": {"notes": ["In 10²¹ V/m², Vzz comes out as +0.07 (asymmetry 0.00) at Pd1. That isn't given as a value, since it changes much with the k-points.", "By Löwdin's projections, Mn's d orbitals hold 5.90 electrons, and dxy + dx²−y² − (dxz + dyz)/2 − dz² is +0.08, with z along the axis of Vzz. These counts move charge from anions to cations, so they compare only between sites with like neighbours, and to about 0.03 electron. A positive imbalance makes Vzz more positive, but uneven p orbitals, which aren't counted, often outweigh it.", "The gradient at Pd2 is what is left of large parts that cancel. In our repeats of gradients over 0.3 × 10²¹ V/m² that passed our other checks, our DFT code's and VASP's sizes differed by over a quarter at 3 of 36 sites of Pd and 12 of 55 of Pt.", "At Pd2, Zn1, Zn2, Zn3, Zn4 and Zn5, a coarser mesh of k-points may change the gradient by up to a quarter, or by 0.04 × 10²¹ V/m² where it is small."]}, "run_times": {"this_property": ["Our DFT code, r²SCAN single point with electric field gradients, 2 runs (16 atoms, spin-polarised): 56 s (392 k-points) and 87 s (864 k-points) on 16 vCPUs (AMD EPYC).", "Our DFT code, r²SCAN single point (16 atoms, 1,296 k-points, spin-polarised): 2.3 min on 16 vCPUs (AMD EPYC).", "Together these used 74 vCPU-minutes."]}}